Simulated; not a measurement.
{"formula": "Pd8GaSb2", "space_group": "Immm", "property": "electric field gradients and quadrupole couplings", "method": {"name": "r²SCAN", "program": "our DFT code", "known_error": "In our tests on 74 crystals, 83 quadrupole couplings of various elements lay typically 10% from the measured ones, and within 25% four times in five, though small ones can be far off."}, "notes": ["The gradients are for atoms at rest. Vzz is the tensor's principal value of largest size. A coupling is the size of eQVzz/h, for the isotope's tabulated quadrupole moment Q (Stone, IAEA, INDC(NDS)-0833, 2021). A site's number counts its element's sites in the structure's order.", "Spin–orbit coupling is left out, which can move the gradients at and beside Sb. In our tests it moved some heavy elements' by next to nothing, and Bi's in Bi₂Se₃ by over half."], "caution": "Some of these results are doubtful; see the notes after them.", "values": {"sites": {"Pd1": {"Vzz_1e21_V_per_m2": null}, "Pd2": {"Vzz_1e21_V_per_m2": -5.22, "asymmetry": 0.44, "isotope": "105Pd", "quadrupole_coupling_size_MHz": 83.3, "highest_NQR_line_MHz": 24.1}, "Pd3": {"Vzz_1e21_V_per_m2": 5.05, "asymmetry": 0.18, "isotope": "105Pd", "quadrupole_coupling_size_MHz": 80.6, "highest_NQR_line_MHz": 24.0}, "Ga": {"Vzz_1e21_V_per_m2": 3.29, "asymmetry": 0.79, "isotope": "69Ga", "quadrupole_coupling_size_MHz": 13.6, "highest_NQR_line_MHz": 7.46}, "Sb": {"Vzz_1e21_V_per_m2": -3.38, "asymmetry": 0.59, "Vzz_axis": "along b", "isotope": "121Sb", "quadrupole_coupling_size_MHz": 44.4, "highest_NQR_line_MHz": 12.6}}}, "structure": {"cell": {"a": 4.093, "b": 7.483, "c": 11.774}, "sites": [["Pd", "4g", 0, 0.3034, 0], ["Pd", "4i", 0, 0, 0.133], ["Pd", "8l", 0, 0.2341, 0.3385], ["Ga", "2b", 0, 0.5, 0.5], ["Sb", "4j", 0.5, 0, 0.3145]], "relaxed_in": "r²SCAN", "starting_structure": "a calculated one from the Alexandria database"}, "ground_state": {"method": "r²SCAN", "program": "our DFT code", "energy_above_hull_meV_per_atom": 34, "magnetic_order": "none"}, "notes_on_the_results": {"notes": ["In 10²¹ V/m², Vzz comes out as −0.32 (asymmetry 0.12) at Pd1. That isn't given as a value, since it changes much with the k-points.", "At Sb, a coarser mesh of k-points changes the gradient by 9%.", "By Löwdin's projections, Sb's p orbital along the axis of Vzz holds 1.12 electrons, and the two across it 1.09 each on average. These counts move charge from anions to cations, so they compare only between sites with like neighbours, and to about 0.03 electron. In our tests an imbalance of under 0.2 electron followed the gradient poorly.", "The gradient at Pd2 and Pd3 is what is left of large parts that cancel. In our repeats of gradients over 0.3 × 10²¹ V/m² that passed our other checks, our DFT code's and VASP's sizes differed by over a quarter at 3 of 36 sites of Pd and 12 of 55 of Pt.", "At Pd2, Pd3 and Ga, a coarser mesh of k-points may change the gradient by up to a quarter, or by 0.04 × 10²¹ V/m² where it is small."]}, "run_times": {"this_property": ["Our DFT code, r²SCAN single point with electric field gradients (11 atoms, 1,080 k-points): 24 s on 16 vCPUs (Intel Xeon).", "Our DFT code, r²SCAN single point with electric field gradients (11 atoms, 540 k-points): 29 s on 4 vCPUs (Intel Xeon).", "Our DFT code, r²SCAN single point (11 atoms, 540 k-points): 59 s on 4 vCPUs (Intel Xeon).", "Together these used 12 vCPU-minutes."]}}